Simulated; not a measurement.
{"formula": "BaSnS2", "space_group": "P2_1/c", "property": "the gap in a hybrid that is tuned to an exact condition in this crystal", "method": {"name": "an optimally tuned hybrid, starting from the crystal as relaxed in r²SCAN+rVV10", "program": "Our DFT code; Quantum ESPRESSO 7.5 and the patched development version 8.0dev_s227 for the tuning; Wannier90 4.0.3", "run_in": "an optimally tuned hybrid with spin–orbit coupling", "in_general": "It is a PBE-based variant of Wing et al.'s hybrid (arXiv:2012.03278). Exact exchange has a share 1/ε∞ at long range. At short range it is tuned until removing an electron from a valence Wannier function costs its level's depth. Elements beyond Ni bring spin–orbit coupling. On 16 simple solids' measured cells, ours missed measured gaps by 0.13 eV on average, 0.4 at worst, allowing for omitted zero-point motion. Quantum ESPRESSO gives the energies, Wannier90 the function, pydefect the images' term and our DFT code the bands. Our own scripts find the share and the function's level and spread, and take spin–orbit coupling and off-mesh edges from a simpler hybrid.", "caveats": ["With r²SCAN's permittivity in place of a hybrid's, this version's gaps lay 0.1 eV under the published method's on average in 16 solids, and 0.3 eV under at most."]}, "notes": ["The crystal as relaxed in r²SCAN+rVV10 was calculated, with no atom moved, in a hybrid based on PBE whose share of exact exchange changes smoothly with the distance between electrons, from one value to another, and is half-way at 1.3 Å. That distance, set by a range parameter of 0.2 per bohr, is held fixed. Quantum ESPRESSO and Wannier90 tuned the share, and our DFT code gave the bands.", "The share at short range was tuned on a Wannier function of the topmost isolated valence bands (6 per formula unit), the one whose mean level was highest in a first trial. Its centre is at S, and its spread is 2.56 Å²."], "structure": {"cell": {"a": 6.102, "b": 12.155, "c": 6.262, "beta": 97.26}, "sites": [["Ba", "4e", 0.063, 0.1188, 0.2594], ["Sn", "4e", 0.4527, 0.6317, 0.6979], ["S", "4e", 0.1311, 0.125, 0.7669], ["S", "4e", 0.4221, 0.6605, 0.1061]], "relaxed_in": "r²SCAN+rVV10", "starting_structure": "a measured one from the Crystallography Open Database"}, "values": {"band_gap_by_the_optimally_tuned_hybrid_in_eV": 2.74, "excess_of_the_least_direct_gap_over_the_band_gap_by_the_optimally_tuned_hybrid_in_eV": 0.15, "tuned_share_of_exact_exchange_at_short_range_in_%": 31.4, "spread_of_the_Wannier_function_that_it's_tuned_on_in_Å²": 2.56}, "notes_on_the_results": {"notes": ["At long range the share is 15.5%, the inverse of the electronic permittivity, which by perturbation theory in r²SCAN is 6.47, the mean of the principal values 6.19, 6.45 and 6.77.", "In exact theory, taking an electron out of the highest filled level costs just that level's depth. A solid's bands are too spread out to show whether a hybrid obeys this, so it is asked of the function. In a cell of 64 atoms, with 0.26 eV added for the hole's periodic images, taking the electron out cost 0.11 eV more than the depth at a share of 26%, and 0.01 eV more than the depth at a share of 31%. A straight line through those gives the tuned share, 31.4%. An error of a tenth in the images' term would move that by 1.3 points.", "Band gap in the tuned hybrid, with spin–orbit coupling: 2.74 eV, indirect, from a point near k = (0.46, 0, −0.36) to the zone-boundary point k = (0.5, 0, 0). The least direct gap is 2.90 eV, at a point near k = (0.46, 0, −0.36). Without the coupling the band gap is 2.76 eV. The change that the coupling makes was found on a coarser k-mesh. Here k is in the reciprocal axes of the conventional cell."]}, "run_times": {"this_calculation": ["Our DFT code, r²SCAN DFPT permittivity and Born charges with their ground state (16 atoms, 40 k-points, further k-points of its own for the field's response): 41 s on 16 vCPUs (AMD EPYC).", "pydefect, image-charge correction: 2 s on 4 vCPUs (AMD EPYC).", "Our DFT code, PBE0 single point with band energies, 2 runs (16 atoms): 67 s (8 k-points, bands at 5 k-points) and 5.7 min (20 k-points, bands at 7 k-points) on 16 vCPUs (AMD EPYC).", "Our DFT code, range-separated hybrid single point, 2 runs (16 atoms): 29 s (8 k-points) and 82 s (20 k-points) on 16 vCPUs (AMD EPYC).", "Our DFT code, r²SCAN+SOC single point with band energies (16 atoms, 16 k-points, with a search for the band edges over many further k-points): 18 s on 16 vCPUs (AMD EPYC).", "Our DFT code, PBE0+SOC single point with band energies (16 atoms, 8 k-points, bands at 1 k-point): 2.5 min on 32 vCPUs (AMD EPYC)."]}}